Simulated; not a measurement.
{"formula": "Sr3GeO5", "space_group": "P4/ncc", "property": "point defect", "of": {"defect": "Eu on Sr's site", "site": ["Sr", "4c", 0.25, 0.25, -0.0114]}, "method": {"name": "HSE06 supercell at one k-point, with the atoms held where r²SCAN left them after a search in PBEsol, and corrected for its size", "program": "VASP 6.6.1, with our DFT code for the band gap and the permittivities, and pydefect 0.10.1 for the correction", "known_error": "Levels of a 4f shell weren't checked against measurement, but in r²SCAN Eu's lay 1.1 and 2.9 eV nearer the valence band, in two crystals, than an empirical model of spectra puts them."}, "notes": ["Where Eu has a partly filled d or f shell, its levels are less sure, since its structures and spins come from semilocal functionals, and a hybrid too can misplace such a shell. Spin–orbit coupling is left out, though it is strong in the f shell of Eu.", "Each charge's spin was set by Hund's rule. Only the nearest neighbours are listed, so longer bonds may be left out.", "The remaining notes are on the crystal's structure and ground state.", "The gap in r²SCAN is typically 20 to 30% too narrow, by our tests."], "caution": "Some of these results are doubtful; see the notes after them.", "structure": {"origin_choice": 2, "cell": {"a": 7.073, "c": 11.117}, "sites": [["Sr", "4c", 0.25, 0.25, -0.0114], ["Sr", "8f", 0.0559, 0.9441, 0.25], ["Ge", "4b", 0.75, 0.25, 0], ["O", "4c", 0.25, 0.25, 0.2079], ["O", "16g", 0.163, 0.5755, 0.4023]], "relaxed_in": "r²SCAN", "starting_structure": "a calculated one from the Materials Project"}, "values": {"host_band_gap_eV": 4.62, "stable_charges": [1, 0], "transition_levels": [{"charges": "+1/0", "above_valence_band_eV": 2.58, "below_conduction_band_eV": 2.04}]}, "ground_state": {"method": "r²SCAN", "program": "our DFT code", "energy_above_hull_meV_per_atom": 6, "magnetic_order": "none"}, "notes_on_the_results": {"notes": ["Charges from +3 to −1 were calculated, in a supercell of 72 atoms whose images lie 10.0 Å apart. There, at one mean-value k-point, away from Γ, VASP relaxed 19 defect structures with PBEsol, and then, with r²SCAN, the best at each charge that the defect held. A relaxation stops, often at its first step in the second functional, once it is predicted to gain under 4 meV more in the first or 8 meV in the second, and that gain is counted. One that runs out of steps may have up to 50 meV left. The size correction (after Kumagai and Oba) uses a static permittivity of 11.0 to 14.0 by axis. Of two sites it is on the one that is lowest at a charge of +1, by 0.00 eV in PBEsol. Its other charges were started only there, and on another site its levels may differ.", "VASP then ran HSE06 on two of the defect's structures and on the perfect cell, with the atoms held. Those are the states that were stable in r²SCAN or might become so, with any other spin that lay lowest in PBEsol but that neither of the two could hold, and the hybrid hasn't tested any other charge. The valence-band top is the perfect cell's highest level, moved by r²SCAN's step from its k-point to the true top, and the gap of 4.6 eV is HSE06's by our DFT code.", "As the Fermi level rises through the gap, the defect's charge goes from +1 to 0. (+1/0) lies 2.58 eV above the valence-band top and 2.04 eV below the conduction-band bottom. No negative state was found to be stable in the gap.", "Counting from the valence-band top, the study from r²SCAN's energies, in the same gap, has (+1/0) at 2.59 eV.", "At a charge of +1, with six unpaired electrons and 98% of the atoms' spin on one Eu, it has 5 O at 2.16 to 2.43 Å, where Sr had 5 O at 2.44 to 2.57 Å. At a charge of 0, with seven unpaired electrons and 99% of the atoms' spin on one Eu, it has 5 O at 2.35 to 2.55 Å, where Sr had 5 O at 2.44 to 2.57 Å.", "HSE06 often makes so wide a gap too narrow, by a few tenths of an eV or, in the widest, by over 2 eV, so levels may lie further from one edge or both than is given, and one just inside the true gap may be missed.", "The remaining notes are on the crystal's structure and ground state.", "The crystal's relaxation moved far from the starting structure."]}, "run_times": {"this_property": ["Our DFT code, r²SCAN single point (36 atoms, 16 k-points): 11 s on 4 vCPUs (AMD EPYC).", "Our DFT code, HSE06 single point with band energies (36 atoms, 18 k-points, bands at 1 k-point): 2.1 min on 16 vCPUs (AMD EPYC).", "Our DFT code, r²SCAN single point with band energies (36 atoms, 32 k-points, bands at 4 k-points): 17 s on 4 vCPUs (AMD EPYC).", "Our DFT code, r²SCAN DFPT Γ-point phonons, permittivity and Born charges with their ground state (36 atoms, 16 k-points, further k-points of its own for the field's response): 82 s on 16 vCPUs (AMD EPYC).", "pydefect, finite-size charge corrections, 20 runs: 2 to 3 s each on 4 vCPUs, summing to 42 s.", "Its runs, timed or not, include those on the perfect crystal, and the semilocal search for the defect's structures."]}}